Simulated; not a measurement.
{"material": "amorphous Si₇₇Y₂₃ oxide", "family": "silicate glasses and oxynitrides", "design": {"base": "Si", "second": "Y", "second_percent": 23, "third": null, "third_percent": 0, "fourth": null, "fourth_percent": 0, "nitrogen": 0}, "nominal_atomic_percent": {"O": 65.34, "Si": 26.69, "Y": 7.97}, "method": "One cell of this glass, which learned potentials quenched from the melt and DFT then relaxed. One cell's values scatter about the glass's. Springs kept the hot anions from pairing. So fast a quench leaves more disorder than a real glass has, and the composition may really crystallise or unmix. VASP then calculated the cells in r²SCAN+rVV10 at one k-point, without spin. A cell counts as relaxed if no force is over 0.15 eV/Å. A learned potential proposes how the ions follow a strain or a field, and directions in which it slides are pinned. That can leave one cell's modulus a fifth too high. The moduli are Voigt's averages, an upper bound. Neighbours are counted within 1.32 times the cation's usual distance to its three nearest anions, and their means are over the cations. The mean bond length averages each kind of bond's median. The formation energy is from the elements' crystals and molecules, whose runs had their own cutoff and k-meshes, with no correction. The electrons' responses are plain r²SCAN's. The spectrum is of independent electrons on a finer mesh, with the empty bands raised by HSE06's shift. Tauc's line is fitted where α is 30,000 to 200,000 per cm, and no gap is given where it ends well below the cells' lowest transitions. The index is at 633 nm, from ε∞ in a finite field, with that spectrum's dispersion.", "check_against_measurements": {"summary": "Against measurements on dense films and bulk glasses of oxides and oxynitrides, this method's mean error, and its root-mean-square error in a change, were: density 1% low and 5% (45 cases); Young's modulus 18% low and 21% (29 cases); index 1% high and 3% (34 cases); dielectric constant κ 3% low and 37% (76 cases); Tauc gap 13% low and 23% (31 cases, and 1 with no value). Over amorphous materials of all sorts, they were 1% high and 2% for 50 bond lengths, and 1% high and 13% for 53 coordination numbers. No formation energy or thermal conductivity was compared.", "properties": {"density": {"bar": "met", "least_change_taken_as_resolved": "12%"}, "Young's modulus": {"bar": "missed, with an error in a change of 21% (23% among films), against a bar of 11% and 64% for predicting no change", "least_change_taken_as_resolved": "26%"}, "refractive index": {"bar": "missed, with an error in a change of 4.1% among films, against a bar of 3.5% and 19% for predicting no change", "least_change_taken_as_resolved": "7%"}, "dielectric constant κ": {"bar": "missed, with an error in a change of 37% (45% among films), against a bar of 15% and 90% for predicting no change", "least_change_taken_as_resolved": "57%"}, "Tauc gap": {"bar": "missed, with an error in a change of 23%, against a bar of 9% and 39% for predicting no change", "least_change_taken_as_resolved": "26%"}, "mean bond length": {"bar": "missed, with an error in a change of 2.7% among films, against a bar of 2% and 22% for predicting no change", "least_change_taken_as_resolved": "4%"}, "mean coordination number": {"bar": "missed, with an error in a change of 13% (15% among films), against a bar of 10% and 69% for predicting no change", "least_change_taken_as_resolved": "17%"}}}, "atoms_in_the_cell": {"O": 66, "Si": 27, "Y": 8}, "density_g_per_cm3": 2.901, "youngs_modulus_gpa": 61.083, "mean_coordination": 4.486, "mean_bond_length_angstrom": 1.845, "formation_energy_ev_per_atom": -3.177, "static_dielectric_constant": 6.176, "refractive_index": 1.582, "tauc_gap_ev": 6.58, "bulk_modulus_gpa": 29.766, "shear_modulus_gpa": 26.375, "electronic_dielectric_constant": 2.467, "hse06_gap_between_levels_at_gamma_ev": 5.757, "failures": [], "structure_from_the_learned_potential": {"cubic_cell_side_angstrom": 11.321, "positions_angstrom": {"O": [[10.776, 9.225, 8.457], [6.471, 4.605, 1.282], [1.272, 4.197, 0.909], [1.297, 4.986, 3.372], [6.857, 9.413, 0.379], [3.697, 6.389, 8.263], [10.774, 2.784, 10.662], [0.625, 2.752, 4.52], [10.234, 0.718, 4.519], [2.262, 4.674, 9.714], [3.225, 11.256, 7.389], [7.995, 1.066, 6.586], [10.953, 5.028, 5.395], [8.929, 2.7, 8.584], [4.352, 8.87, 7.502], [1.974, 0.24, 10.686], [10.526, 10.975, 10.564], [6.466, 3.425, 3.515], [9.51, 9.743, 3.592], [6.443, 7.652, 9.72], [1.653, 1.958, 8.234], [4.694, 1.106, 3.219], [2.823, 8.261, 3.26], [1.897, 8.305, 0.729], [0.047, 6.913, 9.516], [6.754, 5.98, 3.586], [10.276, 0.306, 1.899], [8.743, 4.251, 10.822], [3.764, 1.89, 0.095], [8.839, 7.469, 2.386], [10.13, 7.397, 4.648], [7.634, 8.251, 4.572], [8.478, 7.336, 11.154], [5.086, 7.815, 4.397], [2.156, 4.509, 5.857], [10.399, 2.181, 6.625], [10.704, 6.29, 0.885], [7.368, 4.148, 5.871], [6.926, 0.065, 4.339], [4.699, 4.239, 5.316], [2.871, 6.122, 1.602], [0.782, 10.573, 3.325], [6.454, 6.537, 6.198], [1.902, 8.289, 8.231], [1.173, 0.64, 5.898], [0.034, 7.173, 6.874], [10.279, 8.974, 0.854], [5.761, 10.906, 6.636], [8.962, 6.09, 6.685], [5.828, 2.014, 5.687], [6.825, 0.9, 1.761], [4.829, 4.804, 10.158], [4.524, 8.144, 1.155], [5.549, 10.047, 2.523], [8.347, 1.642, 10.881], [8.454, 9.685, 9.78], [3.159, 2.118, 5.97], [2.668, 11.298, 1.743], [3.898, 3.848, 7.804], [8.796, 4.433, 2.659], [9.672, 0.154, 8.177], [3.679, 9.942, 5.157], [3.422, 3.607, 2.462], [7.153, 5.081, 8.354], [2.916, 7.505, 5.882], [4.531, 10.603, 0.062]], "Si": [[2.279, 1.192, 7.028], [6.121, 3.483, 5.113], [0.941, 4.347, 4.81], [10.538, 10.962, 3.352], [11.224, 1.585, 5.411], [3.5, 3.707, 6.258], [7.234, 4.7, 2.71], [3.045, 7.759, 1.718], [7.481, 5.449, 6.877], [4.299, 10.267, 6.727], [3.213, 7.7, 7.498], [3.303, 0.35, 0.282], [9.181, 2.814, 10.184], [6.669, 0.656, 5.821], [9.654, 7.528, 0.98], [2.291, 4.643, 2.121], [3.609, 8.314, 4.668], [9.918, 10.317, 9.25], [7.525, 8.501, 10.45], [10.319, 6.42, 5.916], [3.727, 4.928, 9.026], [0.317, 7.873, 8.293], [6.037, 0.218, 2.985], [9.046, 8.221, 3.798], [9.211, 1.536, 7.523], [5.331, 9.543, 0.999], [6.496, 7.113, 4.7]], "Y": [[6.856, 5.532, 10.377], [0.678, 10.325, 0.812], [1.303, 6.274, 11.013], [5.199, 2.763, 1.564], [1.627, 2.54, 10.285], [2.681, 0.365, 3.83], [8.589, 11.199, 0.586], [10.249, 4.186, 1.157]]}}, "structure_relaxed_by_dft": {"cubic_cell_side_angstrom": 11.307, "positions_angstrom": {"O": [[10.765, 9.222, 8.419], [6.463, 4.613, 1.287], [1.272, 4.179, 0.919], [1.326, 4.988, 3.381], [6.858, 9.391, 0.379], [3.707, 6.369, 8.259], [10.76, 2.782, 10.645], [0.639, 2.75, 4.509], [10.206, 0.739, 4.502], [2.258, 4.67, 9.708], [3.223, 11.238, 7.382], [7.99, 1.07, 6.578], [10.927, 5.027, 5.367], [8.912, 2.72, 8.568], [4.348, 8.851, 7.505], [1.977, 0.234, 10.657], [10.525, 10.958, 10.548], [6.462, 3.416, 3.513], [9.481, 9.75, 3.564], [6.431, 7.638, 9.704], [1.647, 1.958, 8.22], [4.687, 1.106, 3.22], [2.804, 8.255, 3.25], [1.893, 8.29, 0.71], [0.009, 6.92, 9.524], [6.754, 5.974, 3.598], [10.267, 0.334, 1.883], [8.731, 4.244, 10.828], [3.774, 1.885, 0.087], [8.817, 7.464, 2.386], [10.115, 7.416, 4.649], [7.61, 8.257, 4.571], [8.475, 7.33, 11.137], [5.063, 7.792, 4.379], [2.14, 4.501, 5.88], [10.391, 2.201, 6.612], [10.685, 6.269, 0.894], [7.347, 4.144, 5.872], [6.925, 0.066, 4.331], [4.683, 4.234, 5.308], [2.871, 6.111, 1.593], [0.778, 10.577, 3.315], [6.43, 6.535, 6.203], [1.901, 8.259, 8.248], [1.157, 0.628, 5.892], [0.039, 7.14, 6.876], [10.269, 8.966, 0.859], [5.761, 10.882, 6.629], [8.941, 6.09, 6.666], [5.811, 2.005, 5.684], [6.819, 0.895, 1.752], [4.829, 4.779, 10.163], [4.521, 8.125, 1.149], [5.543, 10.031, 2.521], [8.334, 1.627, 10.845], [8.453, 9.672, 9.76], [3.147, 2.108, 5.954], [2.677, 11.274, 1.729], [3.9, 3.827, 7.805], [8.793, 4.431, 2.665], [9.675, 0.177, 8.166], [3.677, 9.925, 5.155], [3.438, 3.597, 2.456], [7.147, 5.074, 8.357], [2.903, 7.492, 5.882], [4.537, 10.579, 0.048]], "Si": [[2.268, 1.181, 7.017], [6.106, 3.474, 5.109], [0.944, 4.347, 4.81], [10.519, 10.966, 3.337], [11.207, 1.59, 5.398], [3.492, 3.696, 6.258], [7.227, 4.697, 2.718], [3.038, 7.747, 1.711], [7.464, 5.446, 6.876], [4.298, 10.246, 6.722], [3.21, 7.678, 7.498], [3.311, 0.344, 0.265], [9.166, 2.814, 10.169], [6.665, 0.652, 5.815], [9.643, 7.517, 0.986], [2.302, 4.633, 2.121], [3.591, 8.301, 4.662], [9.915, 10.311, 9.227], [7.521, 8.489, 10.425], [10.302, 6.417, 5.903], [3.728, 4.911, 9.025], [0.31, 7.86, 8.286], [6.03, 0.22, 2.983], [9.023, 8.227, 3.795], [9.202, 1.554, 7.509], [5.333, 9.524, 0.996], [6.478, 7.112, 4.703]], "Y": [[6.848, 5.522, 10.38], [0.687, 10.31, 0.8], [1.289, 6.263, 10.993], [5.208, 2.758, 1.542], [1.619, 2.529, 10.27], [2.678, 0.374, 3.812], [8.578, 11.18, 0.587], [10.243, 4.158, 1.174]]}}, "run_times": ["melt and quench on the learned potential PET-MAD-S 1.6 (with VASP's single points, to correct its pressure), 6 runs (98 to 101 atoms): 4,347 to 7,989 s each on 4 vCPUs (AMD EPYC, Intel Xeon).", "r²SCAN+rVV10 relaxation in VASP, 6 runs (98 to 101 atoms): 223 to 886 s each on 16 vCPUs (AMD EPYC, Intel Xeon).", "r²SCAN response to a field in VASP, 4 runs (101 atoms): 926 to 1,948 s each on 16 vCPUs (AMD EPYC, Intel Xeon).", "r²SCAN+rVV10 force constants in VASP, 4 runs (101 atoms): 650 to 3,383 s each on 16 vCPUs (AMD EPYC).", "r²SCAN+rVV10 elastic constants in VASP, 6 runs (98 to 101 atoms): 940 to 1,371 s each on 16 vCPUs (AMD EPYC).", "HSE06 levels in VASP, 4 runs (101 atoms): 181 to 242 s each on 16 vCPUs (AMD EPYC).", "r²SCAN optical spectrum in VASP, 4 runs (101 atoms): 385 to 689 s each on 16 vCPUs (AMD EPYC, Intel Xeon)."]}